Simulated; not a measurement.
{"formula": "Ba6SrZr(BO3)6", "space_group": "R-3", "property": "phonon spectrum", "method": {"name": "harmonic phonons by finite displacements in r²SCAN", "program": "The DFT code for the forces and phonopy 4.13 for the interpolation, with our own scripts for the force constants and sums", "known_error": "In our tests of r²SCAN on insulators without moments, the highest optical frequency at Γ, without any longitudinal shift, was typically 1.3% from the measured one (91 crystals) and the entropy at 298 K 1.2% (62), with nine in ten within about 6 and 4%, but one soft polar mode was 30% too low."}, "notes": ["The force constants are from frozen waves at 4 distinct wavevectors, on a superlattice that is at least 16 Å across.", "The LO–TO splitting is from Born charges and ε∞ found by perturbation theory with r²SCAN.", "The optical frequencies at Γ are without the shift of the longitudinal modes.", "The sums over the modes are given whether or not the crystal survives to each temperature, and leave out anharmonicity and thermal expansion.", "An instability between the calculated wavevectors could be missed, as could a weak one to a uniform strain.", "The Debye temperature is that of a Debye spectrum with the same mean frequency, and can lie far from the usual one, which rests on the sound waves.", "The dispersion's lines are in the reciprocal axes of the conventional cell, and run from Γ up to the wave that doubles the primitive cell. A point with * is interpolated, which is least sure for the lowest branches, and can make a real mode imaginary. At ζ = 0 the longitudinal modes have their shift for that direction. Only the lowest and the highest modes are listed, and … stands for the rest.", "Wavevectors q are in the reciprocal axes of the conventional cell. After ≡ comes the shortest equivalent one.", "The remaining notes are on the crystal's structure and ground state.", "The gap in r²SCAN is typically 20 to 30% too narrow, by our tests."], "values": {"has_imaginary_modes": false, "highest_frequency_cm-1": 1347, "optical_frequencies_at_gamma_cm-1": [68, 72, 72, 72, 78, 78, 86, 89, 89, 99, 100, 100, 109, 119, 129, 129, 129, 129, 143, 143, 146, 147, 156, 156, 165, 165, 175, 181, 187, 187, 190, 193, 193, 195, 211, 211, 220, 220, 222, 240, 246, 249, 249, 249, 249, 267, 267, 279, 279, 292, 304, 304, 313, 322, 322, 331, 350, 559, 561, 561, 562, 562, 565, 604, 612, 612, 615, 615, 622, 742, 742, 748, 755, 755, 761, 908, 914, 914, 919, 919, 943, 1134, 1137, 1137, 1166, 1166, 1241, 1293, 1293, 1304, 1304, 1304, 1314], "highest_longitudinal_frequency_at_gamma_cm-1": 1347, "frequencies_at_zone_boundary_cm-1": {"q = (1/2, 0, 1/2)": [45, 53, 58, 62, 66, 66, 75, 83, 84, 86, 89, 91, 95, 97, 98, 112, 114, 118, 123, 131, 136, 138, 141, 143, 157, 158, 160, 166, 170, 174, 177, 181, 186, 191, 196, 199, 201, 208, 209, 211, 218, 223, 239, 242, 248, 256, 258, 262, 263, 273, 280, 285, 290, 311, 314, 319, 321, 332, 350, 365, 557, 560, 560, 563, 566, 569, 605, 608, 612, 612, 617, 628, 742, 745, 749, 756, 758, 759, 912, 915, 918, 918, 919, 943, 1140, 1145, 1157, 1160, 1174, 1250, 1289, 1302, 1307, 1311, 1313, 1331], "q = (0, 0, 3/2) ≡ (0, 1, 1/2)": [46, 46, 63, 66, 66, 66, 75, 80, 80, 80, 80, 96, 96, 96, 103, 103, 107, 116, 125, 125, 139, 139, 149, 153, 155, 155, 158, 158, 159, 177, 189, 189, 189, 190, 190, 207, 209, 209, 210, 210, 210, 211, 236, 242, 242, 250, 250, 267, 276, 276, 293, 293, 296, 301, 307, 307, 332, 332, 350, 360, 560, 560, 562, 567, 567, 572, 608, 608, 608, 608, 614, 632, 743, 743, 750, 758, 758, 760, 910, 917, 917, 919, 919, 943, 1144, 1149, 1149, 1151, 1151, 1256, 1286, 1293, 1293, 1312, 1338, 1338], "q = (0, 1/2, 1) ≡ (1/2, 1/2, 0)": [54, 56, 58, 61, 65, 71, 74, 79, 80, 84, 84, 90, 94, 101, 104, 109, 112, 116, 117, 129, 134, 141, 142, 143, 153, 154, 154, 167, 176, 178, 180, 181, 187, 192, 195, 197, 202, 204, 211, 219, 222, 232, 235, 244, 249, 254, 258, 262, 266, 278, 279, 280, 281, 304, 307, 321, 325, 332, 363, 364, 557, 558, 561, 565, 566, 570, 606, 609, 610, 611, 616, 630, 742, 744, 750, 757, 759, 760, 909, 916, 917, 919, 919, 942, 1137, 1141, 1146, 1151, 1158, 1263, 1290, 1292, 1293, 1313, 1332, 1338]}, "dispersion_cm-1": {"(ζ, 0, 0)": {"ζ = 0": [0, 0, 0, 68, 72, 72, 74, 78, 78, 86, 89, 91, 99, 101, 101, 109, 119, 129, 129, 129, "…", 1293, 1304, 1304, 1304, 1314, 1347], "ζ = 3/4*": [51, 56, 62, 65, 69, 71, 74, 76, 80, 82, 86, 91, 93, 98, 101, "…", 1292, 1294, 1315, 1330, 1338], "ζ = 3/2": [54, 56, 58, 61, 65, 71, 74, 79, 80, 84, 84, 90, 94, 101, 104, "…", 1292, 1293, 1313, 1332, 1339]}, "(ζ, ζ, 0)": {"ζ = 0": [0, 0, 0, 68, 72, 72, 74, 78, 78, 86, 89, 91, 99, 101, 101, 109, 119, 129, 129, 129, "…", 1293, 1304, 1304, 1304, 1314, 1347], "ζ = 1/3*": [41, 43, 61, 65, 69, 73, 75, 77, 80, 84, 88, 89, 94, 96, 102, "…", 1294, 1297, 1312, 1327, 1341], "ζ = 1/2": [54, 56, 58, 61, 65, 71, 74, 79, 80, 84, 84, 90, 94, 101, 104, "…", 1292, 1293, 1313, 1332, 1339]}, "(0, 0, ζ)": {"ζ = 0": [0, 0, 0, 68, 72, 72, 74, 78, 78, 86, 89, 89, 101, 101, 106, 109, 120, 129, 129, 129, 129, 143, 143, 146, "…", 1244, 1293, 1293, 1304, 1304, 1304, 1317], "ζ = 3/4*": [58, 58, 62, 62, 64, 69, 74, 74, 76, 87, 87, 87, 99, 99, 105, 112, 112, 116, 128, 132, 132, 140, 140, 144, "…", 1157, 1269, 1292, 1292, 1292, 1319, 1327, 1327], "ζ = 3/2": [46, 46, 63, 66, 66, 66, 75, 80, 80, 80, 80, 96, 96, 96, 103, 103, 107, 116, 125, 125, 139, 139, 149, 153, "…", 1256, 1286, 1293, 1293, 1312, 1338, 1338]}}, "density_of_states": {"bin_width_cm-1": 100, "percent_of_modes": [14, 23, 18, 7, 0, 6, 6, 6, 0, 6, 0, 5, 4, 4]}, "mean_frequency_cm-1": 446, "mean_frequency_by_element_cm-1": {"Ba": 101, "Sr": 140, "Zr": 232, "B": 882, "O": 446}, "debye_temperature_of_the_mean_frequency_K": 856, "widest_gap_cm-1": 190, "branch_groups": [{"branches": 60, "range_cm-1": [0, 389], "kinetic_energy_percent": {"O": 55, "Ba": 30}}, {"branches": 6, "range_cm-1": [556, 572], "kinetic_energy_percent": {"O": 92}}, {"branches": 6, "range_cm-1": [603, 634], "kinetic_energy_percent": {"O": 88, "B": 11}}, {"branches": 6, "range_cm-1": [742, 761], "kinetic_energy_percent": {"B": 79, "O": 21}}, {"branches": 5, "range_cm-1": [908, 920], "kinetic_energy_percent": {"O": 97}}, {"branches": 1, "range_cm-1": [942, 944], "kinetic_energy_percent": {"O": 100}}, {"branches": 6, "range_cm-1": [1134, 1269], "kinetic_energy_percent": {"B": 72, "O": 28}}, {"branches": 6, "range_cm-1": [1286, 1347], "kinetic_energy_percent": {"B": 74, "O": 26}}], "zero_point_energy_meV_per_atom": 83.0, "vibrational_free_energy_meV_per_atom": {"50 K": 83, "100 K": 80, "200 K": 69, "298 K": 50, "600 K": -40, "1000 K": -212}, "vibrational_entropy_J_per_K_mol_atoms": {"50 K": 2.2, "100 K": 6.8, "200 K": 15.1, "298 K": 21.4, "600 K": 35.2, "1000 K": 46.8}, "isochoric_heat_capacity_J_per_K_mol_atoms": {"50 K": 4.2, "100 K": 9.3, "200 K": 14.5, "298 K": 17.4, "600 K": 21.8, "1000 K": 23.6}, "isochoric_specific_heat_at_298_K_J_per_g_K": 0.41, "mean_on_site_force_constant_N_per_m": {"Ba": 103, "Sr": 123, "Zr": 381, "B": 595, "O": 283}, "rms_displacement_along_one_axis_at_298_K_Å": {"Ba": 0.094, "Sr": 0.088, "Zr": 0.071, "B": 0.086, "O": 0.103}, "rms_displacement_along_one_axis_at_0_K_Å": {"Ba": 0.038, "Sr": 0.041, "Zr": 0.034, "B": 0.054, "O": 0.062}, "rms_displacement_by_axis_at_298_K_Å": {"Ba": {"c": 0.095, "perpendicular to c": 0.094}, "Sr": {"c": 0.084, "perpendicular to c": 0.09}, "Zr": {"c": 0.065, "perpendicular to c": 0.074}, "B": {"c": 0.083, "perpendicular to c": 0.087}, "O": {"c": 0.098, "perpendicular to c": 0.106}}}, "structure": {"cell": {"a": 12.982, "c": 9.627}, "sites": [["Ba", "18f", 0.0371, 0.4678, 0.3092], ["Sr", "3a", 0, 0, 0], ["Zr", "3b", 0, 0, 0.5], ["B", "18f", 0.0596, 0.1925, 0.2433], ["O", "18f", 0.0092, 0.2575, 0.1995], ["O", "18f", 0.0377, 0.8692, 0.1605], ["O", "18f", 0.0423, 0.1517, 0.3822]], "relaxed_in": "r²SCAN", "starting_structure": "a calculated one from the Materials Cloud three-dimensional crystals database, as copied in the data set Massive Atomic Diversity"}, "ground_state": {"method": "r²SCAN", "program": "dft", "energy_above_hull_meV_per_atom": 0, "magnetic_order": "none"}, "notes_on_the_results": {"notes": ["The zone's boundary is listed only where a wave doubles the cell. The softest mode there has 75% of its kinetic energy on Ba and 14% on O. Ba moves furthest."]}, "run_times": {"this_property": ["r²SCAN single point (32 atoms, 32 k-points): 31 s on 4 vCPUs (AMD EPYC).", "r²SCAN single point, 149 runs: from 14 s (32 atoms, 32 k-points) to 76 s (64 atoms, 16 k-points) on 16 vCPUs, summing to 70 min.", "r²SCAN DFPT permittivity and Born charges with their ground state (32 atoms, 3×3×3 k-mesh, further k-points of its own for the field's response): 21 s on 16 vCPUs (AMD EPYC).", "phonopy, phonon spectrum and thermal properties from given force constants (32 atoms): 9 s on 4 vCPUs (AMD EPYC).", "phonopy, phonon density of states from given force constants (32 atoms): 5 s on 4 vCPUs (AMD EPYC).", "phonopy, phonon dispersion from given force constants (32 atoms): 3 s on 4 vCPUs (AMD EPYC).", "Together these used 19 vCPU-hours."]}}